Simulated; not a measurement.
{"property": "hyperfine couplings of a paramagnetic defect, as ESR and ENDOR would see them", "host": "bulk hexagonal BN", "formula": "BN", "defect": "N on a site of B next to a vacancy of B", "symbol": "N_B–v_B", "charge": 1, "spin_S": "1", "method": "Every coupling is calculated by DFT, and not measured, in the plane-wave PAW program VASP 6.6.1 (a patched build), with the tensors as in Szász, Hornos, Marsman and Gali (Phys. Rev. B 88, 075202). Each is under its method's name: the screened hybrid HSE06; DD-PBE0, an unscreened hybrid with a share of 1/ε∞ = 0.262 of exact exchange (with ε∞ from r²SCAN in our DFT code); the meta-GGA r²SCAN; or the GGA PBEsol. With less exact exchange a trapped carrier tends to spread further. The cell has 168 sites, on the measured lattice (Wyckoff, Crystal Structures, volume 1, 1963), with the Γ point alone, a cutoff of 400 eV and the PAW files B and N. The starting structure and the spin came from an earlier search over sites, shapes and spins, in r²SCAN and HSE06 in our DFT code. HSE06 relaxed it at that spin, aiming at forces under 0.05 eV/Å. Each method was then made self-consistent at that one structure and spin, from HSE06's orbitals. The contact term includes VASP's perturbative term for the core's polarisation at B and N, which VASP finds with a GGA's potential in every method. No zero-field splitting is given, since this method can't give one for spins on heavier atoms or on separate anions. The calculation is scalar-relativistic, with no spin–orbit coupling, and so has no g shift and no orbital term. It has no vibrations either. Nuclear spins, moments and abundances are from EasySpin's table, after Stone (IAEA INDC(NDS)-0658 and 0650).", "lab_check": "For nuclei other than transition-metal guests' own, the method passed its check against 73 measured couplings of 45 centres: HSE06's median error in a coupling's size was 7%, with 65 within 30%. DD-PBE0's was 7%, r²SCAN's 10% and PBEsol's 19%. HSE06's median error in 16 measured quadrupole couplings' sizes was 8%, and 58 of 71 centres had the point group of their source's model. Signs weren't checked, and many of the measured values were read from abstracts or from others' tables. Another 8 measured centres have no finished calculation.", "known_error": "In tests in HSE06 on a few centres, the largest coupling of the atom with the most spin changed by up to 7% in a cell twice as large (5 centres, in SiC, AlN, Si₃N₄ and HfO₂), by up to 3% with a higher cutoff and finer grids (9 centres), and by under 1% when relaxed further (10). In the first two of those tests, weaker couplings changed by up to 11% and 6%. All of those were at the Γ point. For five more centres in smaller cells of InGaZnO₄, In₂O₃ and ZnO, three of them at a mean-value point, the higher cutoff and finer grids changed none by over 4%. In narrower gaps the spin reaches further, and the errors are larger: for Se⁺ in Si, in PBEsol, 512 sites on a mesh changed the nearest Si's coupling by about 20%, and a weaker one by over a factor of two. Each PAW file was tested on a few small radicals or free ions, against all-electron X2C in PySCF in the same functional, with the coupling's operator by our own code. Each isotope below has VASP's error in a for the worst test with s-like spin, and for the worst with pure p or d spin, whose a comes from polarisation alone, where there was such a test. Those errors are percentages of the all-electron HSE06 value, and a positive one lies on the side away from zero. With p or d spin, much of r²SCAN's and PBEsol's difference from HSE06 in a is this error in the core's treatment, so b and the atoms' spins compare the functionals more fairly. The field gradients weren't tested in that way. Quadrupole couplings of B, Zn, Ga, Ge and In may be somewhat off. Searching 61 defects again, with three times the random moves, found a lower state at 7 of their 183 stable charges (4%).", "definitions": "Couplings are for H = S·A·I, with the state's whole spin S, and include the sign of the isotope's magnetic moment. The isotropic part a is the contact term. The axial part b is half of the dipolar principal value of largest size, so an axial tensor has a + 2b along its axis and a − b across it. At g = 2, 28.0 MHz splits a line by 1 mT. Vzz is the electric field gradient's principal value of largest size, and η is |Vxx − Vyy|/|Vzz|. In the methods other than HSE06, b and Vzz are from the principal values whose axes lie nearest to HSE06's. An atom's spin is the net spin, in electrons, of all the space that is nearer to it than to any other atom, so a vacancy's is shared among its neighbours. The parts by angular momentum are those within its PAW sphere, which misses much of a diffuse orbital and can take in some of a neighbour's. Places are in Å from the defect's middle. They and the axes are in the Cartesian frame of the primitive cell below. A small v is a vacancy.", "structure_in_HSE06": {"in_words": "One N lies on a 3-fold site of B, with 2 N at 1.36 to 1.39 Å. One N lies on a 3-fold site of B, with 2 N at 1.36 to 1.39 Å. A 3-fold site of N is empty, 1.44 Å from the N and 1.48 Å from the N. Those two atoms are 2.65 Å apart. A host's atom between the sites, with an empty site beside it, has sometimes just swung aside, with its bonds whole.", "atoms_as_element_x_y_z_spin": ["N -0.49 -1.24 0.00 0.62", "N 0.85 1.05 0.00 0.62", "N 0.95 2.40 0.00 0.09", "N -1.61 -2.02 0.00 0.09", "N 2.04 0.34 0.00 0.09", "N 0.73 -1.91 0.00 0.09", "B -1.71 0.97 0.00 0.00"]}, "spin_on_all_atoms_by_element": {"HSE06": {"B": 0.27, "N": 1.73}, "DD-PBE0": {"B": 0.27, "N": 1.73}, "r²SCAN": {"B": 0.29, "N": 1.71}, "PBEsol": {"B": 0.36, "N": 1.64}}, "isotopes": {"¹⁴N": {"I": "1", "γ/2π_MHz/T": 3.078, "Q_barn": 0.02044, "natural_abundance_percent": 99.632, "tests_on_radicals": {"with s-like spin": {"all_electron_a_in_HSE06_MHz": 127, "VASP's_error_percent": {"HSE06": 2, "r²SCAN": 13, "PBEsol": 5}}, "with pure p spin": {"all_electron_a_in_HSE06_MHz": 26.2, "VASP's_error_percent": {"HSE06": 6, "r²SCAN": 67, "PBEsol": 22}}, "VASP's_error_in_b_in_HSE06_percent": 3}}, "¹¹B": {"I": "3/2", "γ/2π_MHz/T": 13.663, "Q_barn": 0.04059, "natural_abundance_percent": 80.1, "tests_on_radicals": {"with s-like spin": {"all_electron_a_in_HSE06_MHz": 375, "VASP's_error_percent": {"HSE06": 1, "r²SCAN": 2, "PBEsol": 4}}, "with pure p spin": {"all_electron_a_in_HSE06_MHz": -22.0, "VASP's_error_percent": {"HSE06": 99, "r²SCAN": -81, "PBEsol": 5}}, "VASP's_error_in_b_in_HSE06_percent": 2}}}, "about_the_shells": "No symmetry was imposed on the runs. The approximate point group has those of the crystal's operations that keep the nearby atoms within 0.07 Å (0.2 Å in a flexible network, if its bonds match), and the main spins and their couplings within 15%, in HSE06 or on a mesh if one was run. Spins and tensors are averaged over it, since the supercell and its k-point often have less symmetry than the defect. Where they split like nuclei by more than that, the group found is too low. A shell is the nuclei of one element that lie about as far from the defect's middle and whose principal values match within about 5% of the largest, by symmetry or by chance. Its values are their mean, and its place, neighbours and axis are those of one of them. Only the defect's own atoms, those with the most spin and the most strongly coupled are given, and none that lies nearly as close to the defect's image in the next cell. The values are for one frozen structure, whose spin can be gathered on fewer atoms than ESR finds. A real centre that hops or tunnels between like distortions shows their average, and one on another of the host's sites may differ.", "approximate_point_group": "C2v", "shells": [{"nucleus": "¹⁴N", "count": 2, "role": "the defect's own and the one with the most spin in HSE06", "place_Å": "-0.49 -1.24 0.00", "neighbours": "2 N at 1.36 to 1.39 Å", "spin_on_each_atom": {"HSE06": 0.616, "DD-PBE0": 0.62, "r²SCAN": 0.602, "PBEsol": 0.534}, "spin_in_its_sphere_in_HSE06": {"s": 0.021, "p": 0.443}, "isotropic_a_MHz": {"HSE06": 18.4, "DD-PBE0": 18.6, "r²SCAN": 26.2, "PBEsol": 9.65}, "core's_part_of_a_in_HSE06_MHz": -18.1, "axial_b_MHz": {"HSE06": 18.2, "DD-PBE0": 18.3, "r²SCAN": 18.2, "PBEsol": 15.5}, "principal_values_in_HSE06_MHz": [54.8, 0.46, -0.06], "axis_of_b_in_HSE06": "0.00 0.00 1.00", "quadrupole_coupling_eQVzz/h_MHz": {"HSE06": 4.45, "DD-PBE0": 4.46, "r²SCAN": 4.45, "PBEsol": 4.36}, "η_in_HSE06": 0.15}, {"nucleus": "¹⁴N", "count": 2, "place_Å": "0.73 -1.91 0.00", "from_the_nearest_atom_with_the_most_spin_Å": 1.39, "neighbours": "1 N at 1.39 Å and 2 B at 1.47 to 1.48 Å", "spin_on_each_atom": {"HSE06": 0.093, "DD-PBE0": 0.093, "r²SCAN": 0.093, "PBEsol": 0.1}, "spin_in_its_sphere_in_HSE06": {"p": 0.05}, "isotropic_a_MHz": {"HSE06": -0.41, "DD-PBE0": -0.42, "r²SCAN": 1.4, "PBEsol": -1.31}, "core's_part_of_a_in_HSE06_MHz": -2.28, "axial_b_MHz": {"HSE06": 2.66, "DD-PBE0": 2.66, "r²SCAN": 2.68, "PBEsol": 2.64}, "principal_values_in_HSE06_MHz": [4.92, -3.3, -2.84], "axis_of_b_in_HSE06": "0.00 0.00 1.00", "quadrupole_coupling_eQVzz/h_MHz": {"HSE06": 3.81, "DD-PBE0": 3.83, "r²SCAN": 3.83, "PBEsol": 3.52}, "η_in_HSE06": 0.26}, {"nucleus": "¹⁴N", "count": 2, "place_Å": "-1.61 -2.02 0.00", "from_the_nearest_atom_with_the_most_spin_Å": 1.36, "neighbours": "1 N at 1.36 Å and 2 B at 1.44 to 1.45 Å", "spin_on_each_atom": {"HSE06": 0.093, "DD-PBE0": 0.092, "r²SCAN": 0.092, "PBEsol": 0.098}, "spin_in_its_sphere_in_HSE06": {"p": 0.048}, "isotropic_a_MHz": {"HSE06": -1.08, "DD-PBE0": -1.09, "r²SCAN": 0.65, "PBEsol": -1.76}, "core's_part_of_a_in_HSE06_MHz": -2.19, "axial_b_MHz": {"HSE06": 2.61, "DD-PBE0": 2.61, "r²SCAN": 2.64, "PBEsol": 2.55}, "principal_values_in_HSE06_MHz": [4.14, -4.0, -3.38], "axis_of_b_in_HSE06": "0.00 0.00 1.00", "quadrupole_coupling_eQVzz/h_MHz": {"HSE06": 3.4, "DD-PBE0": 3.41, "r²SCAN": 3.42, "PBEsol": 3.12}, "η_in_HSE06": 0.05}, {"nucleus": "¹¹B", "count": 2, "place_Å": "-2.86 -1.29 0.00", "from_the_nearest_atom_with_the_most_spin_Å": 2.37, "neighbours": "3 N at 1.43 to 1.46 Å", "spin_on_each_atom": {"HSE06": 0.04, "DD-PBE0": 0.04, "r²SCAN": 0.042, "PBEsol": 0.049}, "spin_in_its_sphere_in_HSE06": {"s": 0.001, "p": 0.022}, "isotropic_a_MHz": {"HSE06": -0.69, "DD-PBE0": -0.65, "r²SCAN": 0.17, "PBEsol": -0.32}, "core's_part_of_a_in_HSE06_MHz": -2.07, "axial_b_MHz": {"HSE06": 1.08, "DD-PBE0": 1.06, "r²SCAN": 1.16, "PBEsol": 1.46}, "principal_values_in_HSE06_MHz": [-2.72, 1.47, -0.81], "quadrupole_coupling_eQVzz/h_MHz": {"HSE06": 3.43, "DD-PBE0": 3.46, "r²SCAN": 3.44, "PBEsol": 3.09}, "η_in_HSE06": 0.32}, {"nucleus": "¹¹B", "count": 2, "place_Å": "-1.63 -3.46 0.00", "from_the_nearest_atom_with_the_most_spin_Å": 2.5, "neighbours": "3 N at 1.42 to 1.44 Å", "spin_on_each_atom": {"HSE06": 0.021, "DD-PBE0": 0.021, "r²SCAN": 0.022, "PBEsol": 0.025}, "spin_in_its_sphere_in_HSE06": {"p": 0.008}, "isotropic_a_MHz": {"HSE06": -1.37, "DD-PBE0": -1.35, "r²SCAN": -1.22, "PBEsol": -1.19}, "core's_part_of_a_in_HSE06_MHz": -0.72, "axial_b_MHz": {"HSE06": -0.57, "DD-PBE0": -0.57, "r²SCAN": -0.58, "PBEsol": -0.61}, "principal_values_in_HSE06_MHz": [-2.51, -0.87, -0.72], "axis_of_b_in_HSE06": "0.97 -0.25 0.00", "quadrupole_coupling_eQVzz/h_MHz": {"HSE06": 3.59, "DD-PBE0": 3.61, "r²SCAN": 3.61, "PBEsol": 3.28}, "η_in_HSE06": 0.22}, {"nucleus": "¹¹B", "count": 1, "place_Å": "1.99 -1.14 0.00", "from_the_nearest_atom_with_the_most_spin_Å": 2.46, "neighbours": "3 N at 1.47 to 1.48 Å", "spin_on_each_atom": {"HSE06": 0.06, "DD-PBE0": 0.06, "r²SCAN": 0.064, "PBEsol": 0.073}, "spin_in_its_sphere_in_HSE06": {"s": 0.001, "p": 0.03}, "isotropic_a_MHz": {"HSE06": -0.86, "DD-PBE0": -0.8, "r²SCAN": 0.61, "PBEsol": -0.29}, "core's_part_of_a_in_HSE06_MHz": -2.8, "axial_b_MHz": {"HSE06": 1.5, "DD-PBE0": 1.47, "r²SCAN": 1.67, "PBEsol": 2.01}, "principal_values_in_HSE06_MHz": [-2.42, -2.29, 2.13], "axis_of_b_in_HSE06": "0.00 0.00 1.00", "quadrupole_coupling_eQVzz/h_MHz": {"HSE06": 3.22, "DD-PBE0": 3.24, "r²SCAN": 3.17, "PBEsol": 2.84}, "η_in_HSE06": 0.17}, {"nucleus": "¹¹B", "count": 2, "place_Å": "0.82 -3.38 0.00", "from_the_nearest_atom_with_the_most_spin_Å": 2.51, "neighbours": "3 N at 1.43 to 1.47 Å", "spin_on_each_atom": {"HSE06": 0.019, "DD-PBE0": 0.019, "r²SCAN": 0.021, "PBEsol": 0.024}, "spin_in_its_sphere_in_HSE06": {"p": 0.006}, "isotropic_a_MHz": {"HSE06": -1.31, "DD-PBE0": -1.29, "r²SCAN": -1.17, "PBEsol": -1.16}, "core's_part_of_a_in_HSE06_MHz": -0.6, "axial_b_MHz": {"HSE06": -0.53, "DD-PBE0": -0.53, "r²SCAN": -0.55, "PBEsol": -0.58}, "principal_values_in_HSE06_MHz": [-2.37, -1.04, -0.52], "axis_of_b_in_HSE06": "0.98 0.21 0.00", "quadrupole_coupling_eQVzz/h_MHz": {"HSE06": 3.53, "DD-PBE0": 3.55, "r²SCAN": 3.54, "PBEsol": 3.22}, "η_in_HSE06": 0.21}, {"nucleus": "¹⁴N", "count": 2, "place_Å": "-0.39 -4.15 0.00", "from_the_nearest_atom_with_the_most_spin_Å": 2.91, "neighbours": "3 B at 1.42 to 1.44 Å", "spin_on_each_atom": {"HSE06": 0.025, "DD-PBE0": 0.025, "r²SCAN": 0.026, "PBEsol": 0.03}, "spin_in_its_sphere_in_HSE06": {"s": 0.001, "p": 0.018}, "isotropic_a_MHz": {"HSE06": 0.44, "DD-PBE0": 0.44, "r²SCAN": 0.81, "PBEsol": 0.15}, "core's_part_of_a_in_HSE06_MHz": -0.73, "axial_b_MHz": {"HSE06": 0.69, "DD-PBE0": 0.68, "r²SCAN": 0.71, "PBEsol": 0.82}, "principal_values_in_HSE06_MHz": [1.81, -0.37, -0.13], "axis_of_b_in_HSE06": "0.00 0.00 1.00", "quadrupole_coupling_eQVzz/h_MHz": {"HSE06": -0.13, "DD-PBE0": -0.12, "r²SCAN": -0.18, "PBEsol": -0.27}, "η_in_HSE06": 0.82}], "agreement_between_methods": {"about": "Each is against HSE06. The overlap is 1 − Σ|s − s′|/Σ(|s| + |s′|) over all atoms, and is 1 where their spins are the same. The counts and the mean are over the shells above that have a principal value of 5 MHz or more in HSE06, and the mean is of the changes' sizes, in the principal value whose axis lies nearest to that of HSE06's largest. DD-PBE0 has nearly HSE06's share of exact exchange in this host, so their agreement is little test.", "DD-PBE0": {"overlap_of_the_atoms'_spins": 1.0, "shells_with_the_same_sign_of_a": "1 of 1", "mean_change_in_the_largest_principal_value_percent": 1}, "r²SCAN": {"overlap_of_the_atoms'_spins": 0.98, "shells_with_the_same_sign_of_a": "1 of 1", "mean_change_in_the_largest_principal_value_percent": 14}, "PBEsol": {"overlap_of_the_atoms'_spins": 0.92, "shells_with_the_same_sign_of_a": "1 of 1", "mean_change_in_the_largest_principal_value_percent": 26}}, "host_crystal": {"space_group": "P6_3/mmc", "primitive_cell_Å": ["2.5040 0.0000 0.0000", "-1.2520 2.1685 0.0000", "0.0000 0.0000 6.6610"], "supercell_matrix": [[-2, 3, -1], [-2, 3, 1], [5, 3, -1]], "nearest_image_Å": 12.8}, "run_times": ["a rough start in PBEsol or PBEsol+U, an HSE06 relaxation, and the couplings in HSE06 and then in the three other methods, in VASP (167 atoms): 1,813 s on 16 vCPUs (Intel Xeon)."]}